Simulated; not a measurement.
{"material": "Cu₃Al with Fe on 4 of 18 Cu sites and Zn on 2 of 6 Al sites", "family": "alloyed compounds of solder joints and wire bonds", "design": {"compound": "Cu3Al", "pad_additive": "Fe", "pad_percent": 20, "solder_additive": "Zn", "solder_percent": 30}, "formula": "Cu7Fe2Al2Zn", "started_from": "a structure of the plain compound from a list of calculated crystals, which a learned potential may have relaxed", "space_group_of_that_start": "Pmmn", "method": "r²SCAN, at 0 K, with the cell and atoms relaxed and without spin–orbit coupling", "check_against_measurements": {"summary": "For plain compounds the change of volume passed its check against diffraction, where differences between two missed by 1.6 percentage points (root mean square, 106 crystals), or 2.1 for those of Fe and Co (19). So did an additive's effect on it in alloys without Fe or Co, missing by 0.8 in 10 series. The heat was compared with calorimetry on 52 crystals, and on 11 additions, whose effects it missed by 3.7 kJ for each mole of atoms, against a bar of 2.5, and the energy above rivals is unchecked.", "properties": {"change of volume": {"bar": "missed, with an error in an additive's effect of 1.01 percentage points in alloys with Fe or Co, the only ones that missed, against a bar of 1 and 1.7 for predicting no change", "least_change_taken_as_resolved": "2.2 percentage points"}, "heat of reaction": {"bar": "missed, with an error in a change of 11 kJ for each mole of atoms, against a bar of 8 and 27 for predicting no change", "least_change_taken_as_resolved": "11.1 kJ/mol of atoms"}}}, "warnings": "The compound is in the lowest of the ordered structures that were tried, which isn't always the one that is known, and it may form only when hot or under pressure. Most measured compounds of Cu, Ni, Fe and Co give out more heat than is calculated, so a positive heat needn't mean that one doesn't form. The rivals are the elements and a list of binary compounds, calculated in the same way, with no solid solutions or ternary compounds. Phonons aren't tested.", "volume_change_on_forming_from_the_solid_elements_percent": -2.91, "heat_of_formation_kJ_per_mole_of_atoms": -8.72, "energy_above_its_rivals_kJ_per_mole_of_atoms": 6.0, "rivals_lowest_mixture_by_shares_of_the_atoms": {"Fe": 0.167, "Cu3Al": 0.667, "CuZn": 0.167}, "largest_move_of_an_atom_on_relaxing_angstrom": 0.13, "largest_strain_of_the_cells_shape_percent": 1.4, "passes_the_test_of_stability": false, "test_of_stability": "On relaxing, no atom moves by over 0.6 Å and the cell's shape strains by at most 12%. The crystal also lies at most 5 kJ for each mole of atoms above its rivals, or, if the compound without additives already lies above its own rivals, at most 5 kJ more than that.", "volume_cubic_angstrom_per_atom": 12.125, "density_g_per_cm3": 7.713, "structure_before_relaxing": {"cell_angstrom": [[6.0981, 0.0, 0.0], [2.8154, 5.914, 0.0], [0.4672, 1.2258, 7.823]], "symbols": ["Al", "Al", "Cu", "Cu", "Cu", "Cu", "Cu", "Cu", "Zn", "Al", "Cu", "Cu", "Cu", "Fe", "Cu", "Fe", "Al", "Zn", "Fe", "Cu", "Cu", "Cu", "Cu", "Fe"], "fractional_positions": [[0.55853, 0.22073, 0.77927], [0.44147, 0.27927, 0.22073], [0.39059, 0.55471, 0.94529], [0.60941, 0.94529, 0.05471], [0.80859, 0.22117, 0.02975], [0.64254, 0.55327, 0.19581], [0.19141, 0.27883, 0.97025], [0.02413, 0.6134, 0.13753], [0.2252, 0.8874, 0.1126], [0.10814, 0.94593, 0.55407], [0.05725, 0.22137, 0.27863], [0.27608, 0.61196, 0.38804], [0.47525, 0.88783, 0.36309], [0.3092, 0.21994, 0.52914], [0.85808, 0.9455, 0.30358], [0.6908, 0.28006, 0.47086], [0.89186, 0.55407, 0.44593], [0.7748, 0.6126, 0.8874], [0.72392, 0.88804, 0.61196], [0.94275, 0.27863, 0.72137], [0.14192, 0.5545, 0.69642], [0.97587, 0.8866, 0.86247], [0.52475, 0.61217, 0.63691], [0.35746, 0.94673, 0.80419]]}, "structure_after_relaxing": {"cell_angstrom": [[6.1191, 0.0367, -0.0356], [2.8609, 6.0301, 0.0326], [0.4308, 1.3138, 7.9173]], "symbols": ["Al", "Al", "Cu", "Cu", "Cu", "Cu", "Cu", "Cu", "Zn", "Al", "Cu", "Cu", "Cu", "Fe", "Cu", "Fe", "Al", "Zn", "Fe", "Cu", "Cu", "Cu", "Cu", "Fe"], "fractional_positions": [[0.5557, 0.22979, 0.78455], [0.44561, 0.27525, 0.22019], [0.38492, 0.56108, 0.94316], [0.61478, 0.94176, 0.05482], [0.80839, 0.22118, 0.03109], [0.63949, 0.55416, 0.19414], [0.19512, 0.27825, 0.97236], [0.02786, 0.60895, 0.13901], [0.22058, 0.88743, 0.11115], [0.11369, 0.94187, 0.55254], [0.05369, 0.22318, 0.2779], [0.28093, 0.60686, 0.3894], [0.4726, 0.88485, 0.3585], [0.3179, 0.21294, 0.53273], [0.86204, 0.94031, 0.3044], [0.68865, 0.27183, 0.47384], [0.88905, 0.5568, 0.44389], [0.77981, 0.60801, 0.89022], [0.70317, 0.90583, 0.61063], [0.94386, 0.27924, 0.72398], [0.13696, 0.55948, 0.69314], [0.97237, 0.88912, 0.86008], [0.52947, 0.61019, 0.63823], [0.36336, 0.95166, 0.80005]]}, "additives_sites": "One ordered arrangement, the lowest that the learned potential PET-MAD found on relaxing candidates. It also gave the starting volume.", "moments_from_a_parallel_start_bohr_magnetons": [-0.05, -0.03, 0.0, -0.0, 0.0, 0.0, 0.01, -0.01, -0.01, -0.04, 0.01, 0.0, 0.01, 2.63, 0.01, 2.69, -0.05, -0.02, 2.71, 0.01, 0.02, 0.03, 0.01, 2.77], "run_times": ["search of arrangements with the learned potential PET-MAD (24 atoms): 79 s on 16 vCPUs (Intel Xeon).", "r²SCAN relaxation of the cell, 2 runs (24 atoms): 2,263 to 2,318 s each on 16 vCPUs (Intel Xeon).", "r²SCAN relaxation of the cell, 2 runs (24 atoms): 2,648 to 3,145 s each on 60 vCPUs (Intel Xeon)."]}